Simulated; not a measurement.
{"formula": "LaAgAs2", "space_group": "Fmm2", "property": "electric field gradients and quadrupole couplings", "method": {"name": "r²SCAN", "program": "dft", "known_error": "In our tests on 74 crystals, 83 quadrupole couplings of various elements lay typically 10% from the measured ones, and within 25% four times in five, though small ones can be far off."}, "notes": ["The gradients are for atoms at rest. Vzz is the tensor's principal value of largest size. A coupling is the size of eQVzz/h, for the isotope's tabulated quadrupole moment Q (Stone, IAEA, INDC(NDS)-0833, 2021). A site's number counts its element's sites in the structure's order."], "caution": "Some of these results are doubtful; see the notes after them.", "structure": {"cell": {"a": 5.824, "b": 21.588, "c": 5.806}, "sites": [["La", "8c", 0, 0.1154, 0], ["Ag", "8b", 0.25, 0.25, 0.2484], ["As", "8c", 0, 0.1648, 0.4997], ["As", "8d", 0.2145, 0, 0.2692]], "relaxed_in": "r²SCAN", "starting_structure": "a guess, made by putting other elements into another crystal's structure, and relaxing or resizing it with learned potentials"}, "values": {"sites": {"La": {"Vzz_1e21_V_per_m2": 5.58, "asymmetry": 0.04, "isotope": "139La", "quadrupole_coupling_size_MHz": 27.8, "highest_NQR_line_MHz": 5.95}, "Ag": {"Vzz_1e21_V_per_m2": -0.33, "asymmetry": 0.33}, "As1": {"Vzz_1e21_V_per_m2": 10.1, "asymmetry": 0.02, "Vzz_axis": "along b", "isotope": "75As", "quadrupole_coupling_size_MHz": 75.9, "highest_NQR_line_MHz": 38.0}, "As2": {"Vzz_1e21_V_per_m2": -33.3, "asymmetry": 0.18, "Vzz_axis": "along b", "isotope": "75As", "quadrupole_coupling_size_MHz": 250, "highest_NQR_line_MHz": 126}}}, "ground_state": {"method": "r²SCAN", "program": "dft", "energy_above_hull_meV_per_atom": 14, "magnetic_order": "none"}, "notes_on_the_results": {"notes": ["By Löwdin's projections, As1's p orbital along the axis of Vzz holds 1.31 electrons, and the two across it 1.36 each on average; As2's p orbital along the axis of Vzz holds 1.46 electrons, and the two across it 0.99 each on average. These counts move charge from anions to cations, so they compare only between sites with like neighbours, and to about 0.03 electron. In our tests such counts followed large changes of a gradient, but not always those of about 10%.", "At La and Ag, a coarser mesh of k-points may change the gradient by up to a quarter, or by 0.04 × 10²¹ V/m² where it is small.", "The remaining notes are on the crystal's structure and ground state.", "The crystal lies 14 meV per atom above another structure of this formula, one from the Materials Project in space group Pbcm."]}, "run_times": {"this_property": ["r²SCAN single point with electric field gradients, 2 runs (8 atoms): 20 s (1,024 k-points) and 66 s (2,304 k-points) on 16 vCPUs.", "r²SCAN single point (8 atoms, 576 k-points): 1.9 min on 4 vCPUs (Intel Xeon).", "Together these used 31 vCPU-minutes."]}}